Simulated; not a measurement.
{"formula": "Ca4SiN4", "space_group": "P-1", "property": "effective masses", "method": {"name": "r²SCAN without spin–orbit coupling or phonons, as the bare bands' conductivity masses, averaged over each edge's carriers at 300 K", "program": "The DFT code and BoltzTraP2 26.3.1", "known_error": "In our tests against HSE06 with spin–orbit coupling, r²SCAN's mean masses were 8% off for the electrons of 12 semiconductors and 13% off for the holes of nine, which were mostly too light."}, "notes": ["A carrier's mass is the harmonic mean over directions.", "The distance to the next band is the least at one k-point, among the states within 0.1 eV of the edge.", "Coordinates of k are in the reciprocal axes of the conventional cell.", "The remaining notes are on the crystal's structure and ground state.", "The gap in r²SCAN is typically 20 to 30% too narrow, by our tests."], "values": {"electron_mass_mₑ": 0.5, "electron_masses_by_direction_mₑ": {"at 11° from [10−1]": 0.39, "at 15° from [1−11]": 0.49, "at 13° from [110]": 0.74}, "electron_density_of_states_mass_mₑ": 0.49, "effective_density_of_conduction_states_at_300_K_per_cm3": 8.6e+18, "conduction_bottom_at": "Γ", "distance_to_the_next_conduction_band_eV": 0.54, "hole_mass_mₑ": 1.9, "hole_masses_by_direction_mₑ": {"at 27° from [10−1]": 1.1, "at 9° from b": 2.0, "at 17° from [101]": 6.5}, "hole_density_of_states_mass_mₑ": 4.1, "effective_density_of_valence_states_at_300_K_per_cm3": 2.1e+20, "valence_top_at": "near k = (0.39, 0.5, −0.21)", "distance_to_the_next_valence_band_eV": 0.06}, "structure": {"cell": {"a": 5.852, "b": 6.066, "c": 8.232, "alpha": 73.91, "beta": 82.59, "gamma": 68.07}, "sites": [["Ca", "2i", 0.2181, 0.4426, 0.3502], ["Ca", "2i", 0.2301, 0.9552, 0.1208], ["Ca", "2i", 0.2706, 0.7888, 0.5423], ["Ca", "2i", 0.2738, 0.4941, 0.9393], ["Si", "2i", 0.2627, 0.1552, 0.7448], ["N", "2i", 0.0312, 0.2851, 0.893], ["N", "2i", 0.08, 0.1835, 0.5802], ["N", "2i", 0.447, 0.3426, 0.6844], ["N", "2i", 0.4513, 0.8418, 0.8366]], "relaxed_in": "r²SCAN", "starting_structure": "a calculated one from the Open Quantum Materials Database"}, "ground_state": {"method": "r²SCAN", "program": "dft", "energy_above_hull_meV_per_atom": 20, "magnetic_order": "none"}, "notes_on_the_results": {"notes": ["The remaining notes are on the crystal's structure and ground state.", "The crystal lies 20 meV per atom above another structure of this formula, a measured one (COD 4334785) in space group P2_1/c."]}, "run_times": {"this_property": ["r²SCAN single point with band energies, 5 runs (18 atoms, 40 k-points): from 10 s (bands at 123 k-points) to 19 s (bands at 320 k-points) on 16 vCPUs (AMD EPYC), summing to 74 s.", "r²SCAN single point with band energies (18 atoms, 40 k-points, bands at 1 k-point): 11 s on 4 vCPUs (AMD EPYC).", "BoltzTraP2, band interpolation and Boltzmann transport (18 atoms, 5 bands, 638 irreducible k-points): 13 s on 4 vCPUs (AMD EPYC).", "Together these used 21 vCPU-minutes."]}}